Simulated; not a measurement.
{"formula": "C4H7NO5", "space_group": "P2_12_12_1", "property": "refractive index and optical absorption", "method": {"name": "r²SCAN+rVV10 by independent particles, moved to HSE06's gap, without excitons, local fields, phonons or spin–orbit coupling", "program": "dft", "known_error": "In our tests on three crystals of molecules or rare-gas atoms the refractive index was 6 to 9% too high, partly because their relaxed cells are denser than the measured ones."}, "notes": ["The onsets rest on HSE06's gap, which is too narrow in such crystals, and leave out excitons, which lower a real edge and so take back much of that error, or reverse it. In our two tests, that gap lay 0.3 and 0.4 eV above the measured edge of absorption.", "The remaining notes are on the crystal's structure and ground state.", "In a crystal of molecules, the gap in r²SCAN+rVV10 was typically 35 to 45% narrower than by G₀W₀ in our tests."], "structure": {"cell": {"a": 5.884, "b": 7.881, "c": 11.703}, "sites": [["C", "4a", 0.004, 0.0696, 0.0663], ["C", "4a", 0.0115, 0.9185, 0.1481], ["C", "4a", 0.2189, 0.5667, 0.4992], ["C", "4a", 0.2211, 0.9299, 0.2237], ["H", "4a", 0.0434, 0.943, 0.5295], ["H", "4a", 0.0098, 0.1866, 0.1167], ["H", "4a", 0.0024, 0.2041, 0.7737], ["H", "4a", 0.0764, 0.1839, 0.3697], ["H", "4a", 0.1338, 0.4301, 0.2938], ["H", "4a", 0.1577, 0.0092, 0.9195], ["H", "4a", 0.1723, 0.3005, 0.6696], ["O", "4a", -0.0032, 0.2682, 0.4162], ["O", "4a", 0.1066, 0.441, 0.9301], ["O", "4a", 0.1908, 0.0709, 0.9909], ["O", "4a", 0.2283, 0.5702, 0.6034], ["O", "4a", 0.2471, 0.9414, 0.7845], ["N", "4a", 0.1419, 0.2022, 0.7231]], "relaxed_in": "r²SCAN+rVV10", "starting_structure": "a measured one from the Crystallography Open Database"}, "values": {"refractive_index_at_long_wavelengths": 1.61, "electronic_permittivity": 2.6, "refractive_index_at_589_nm": 1.63, "refractive_index_at_589_nm_by_polarisation": {"along a": 1.61, "along b": 1.61, "along c": 1.65}, "birefringence_at_long_wavelengths": 0.039, "birefringence_at_589_nm": 0.042, "abbe_number": 62, "onset_of_direct_absorption_at_1_per_μm_eV": 6.27, "onset_above_band_gap_eV": 0.07, "onset_of_direct_absorption_at_10_per_μm_eV": 7.05, "direct_absorption_at_589_nm_per_μm": 0, "efficiency_of_an_ideal_solar_cell_0.5_μm_thick_by_direct_absorption_percent": 0.0}, "ground_state": {"method": "r²SCAN+rVV10", "program": "dft", "energy_above_hull_meV_per_atom": 144, "magnetic_order": "none"}, "notes_on_the_results": {"notes": ["Every transition is moved up by 1.34 eV, which makes the least direct gap 6.20 eV, as in HSE06. That is also its band gap.", "The transition across r²SCAN+rVV10's least direct gap, at Γ, is forbidden or nearly so: its Kane energy 2|p|²/m is under 0.01 eV. The first transition at that point whose mean Kane energy is 1 eV or more lies 1.57 eV higher.", "Some polarisation reaches 1 per μm at 6.24 eV, and at 6.37 eV all of them do, a spread of 0.13 eV. By axis, it is first reached at 6.33 eV along a, 6.37 eV along b and 6.24 eV along c.", "Up to 13 eV, the mean ε₂, smoothed by 0.1 eV, has 8 peaks, of which the lowest in energy and the most prominent are 0.24 at 6.5 eV, 1.9 at 7.3 eV, 2.3 at 8.0 eV and 1.6 at 9.1 eV.", "The remaining notes are on the crystal's structure and ground state.", "Its volume ends 5% smaller than in the measured structure from which it began. The calculation leaves out thermal and zero-point expansion."]}, "run_times": {"this_property": ["HSE06 single point with band energies (68 atoms, 18 k-points, bands at 6 k-points): 2.2 min on 16 vCPUs (Intel Xeon).", "r²SCAN+rVV10 single point with independent-particle optics (68 atoms, 36 k-points, 18-point k-mesh for the optics, 261 bands, k·p interpolation between the k-points): 91 s on 16 vCPUs (Intel Xeon).", "r²SCAN+rVV10 single point with independent-particle optics (68 atoms, 36 k-points, 1 k-point for the optics, 102 empty bands): 44 s on 16 vCPUs (Intel Xeon).", "Together these used 71 vCPU-minutes."]}}